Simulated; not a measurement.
{"formula": "Bi4O3(BO3)2", "space_group": "P2_1/c", "property": "the electronic and static permittivities, Born charges and optical vibrations at Γ", "method": {"name": "the dielectric response, starting from the crystal as relaxed in r²SCANh", "program": "our DFT code", "run_in": "r²SCANh", "by_quantity": ["birefringence: r²SCANh, of the electrons alone, at long wavelengths; in size", "refractive index: r²SCANh, of the electrons alone, at long wavelengths"], "in_general": "Perturbation theory gives the electronic permittivity and, except in most magnets, the Born charges. Where it can't take the ground state's functional, another stands in. Harmonic vibrations give the ions' part. Against measurements, r²SCAN's electronic permittivity was typically 5% off (HSE06's 2%), at worst 31% high or 66% low, and the top frequency 3%. Across 120 crystals, r²SCAN's static permittivity was typically 4% off below 20, and 21% above. Our DFT code gives the electrons' response and force constants. A repeat uses VASP. Our own scripts take slopes where runs give only forces or Berry phases, impose symmetry and sum rules, find the modes, and apply Gonze and Lee's formulas.", "caveats": ["Our DFT code calculated the response to a field and the vibrations at Γ by perturbation theory in r²SCANh, for the relaxed crystal. The force constants come from a coarser k-mesh than usual, and are corrected by the change that r²SCAN shows between the two. The field's k-mesh was a little too coarse. So the response is corrected by two thirds of the change that r²SCAN shows from that mesh to a converged one, since HSE06's electronic permittivity changed by about that share in our tests.", "Those differ slightly, which adds to the error of any difference between the runs, and can by itself fail a check."]}, "structure": {"cell": {"a": 11.104, "b": 6.64, "c": 11.05, "beta": 91.01}, "sites": [["Bi", "4e", 0.0042, 0.0781, 0.158], ["Bi", "4e", 0.1566, 0.5661, 0.0199], ["Bi", "4e", 0.3053, 0.0506, 0.9902], ["Bi", "4e", 0.4927, 0.0166, 0.3469], ["B", "4e", 0.2523, 0.2347, 0.7658], ["B", "4e", 0.2748, 0.7403, 0.2452], ["O", "4e", -0.0011, 0.6065, 0.8965], ["O", "4e", 0.117, 0.5981, 0.5034], ["O", "4e", 0.1582, 0.6786, 0.2201], ["O", "4e", 0.1793, 0.2305, 0.8665], ["O", "4e", 0.2129, 0.1845, 0.1583], ["O", "4e", 0.3122, 0.7144, 0.8603], ["O", "4e", 0.3518, 0.7493, 0.6479], ["O", "4e", 0.3648, 0.1558, 0.7826], ["O", "4e", 0.4212, 0.1539, 0.5133]], "relaxed_in": "r²SCANh", "starting_structure": "a measured one from the Crystallography Open Database"}, "values": {"electronic_permittivity": 4.75, "static_permittivity": 59.4, "refractive_index": 2.181, "birefringence": 0.043, "lowest_optical_vibration_at_Γ_in_cm⁻¹": 35, "highest_vibration_at_Γ_without_the_longitudinal_shift_in_cm⁻¹": 1350, "highest_vibration_at_Γ_with_the_longitudinal_shift_in_cm⁻¹": 1353}, "notes_on_the_results": {"notes": ["Our DFT code calculated the response to a field and the vibrations at Γ by perturbation theory in r²SCANh, for the relaxed crystal. The force constants come from a coarser k-mesh than usual, and are corrected by the change that r²SCAN shows between the two. The field's k-mesh was a little too coarse. So the response is corrected by two thirds of the change that r²SCAN shows from that mesh to a converged one, since HSE06's electronic permittivity changed by about that share in our tests. Uncorrected, its mean is 4.69.", "Electronic permittivity ε∞, with the ions held: 4.65 along b, and from 4.78 to 4.83 in the plane of a and c, with a mean of 4.75. Well below the gap and above the vibrations, the mean gives a refractive index of 2.181, and the birefringence is 0.043.", "Born charges in e, as means over directions, with their range over an element's sites: Bi +4.41 to +4.73, B +2.22 to +2.25, O −2.75 to −2.32.", "Static permittivity, with the ions free and the cell held: 118 along b, and from 18.1 to 42.2 in the plane of a and c, with a mean of 59.4. Of the 54.6 that the ions add to the mean, 28.8 comes from the vibration at 39 cm⁻¹ (kinetic energy 60% Bi and 36% O). The lowest vibration that adds 0.1 or more is at 38 cm⁻¹ (94% Bi), and adds 1.14. The polar vibrations' mean frequency, weighted by what each adds and taken over inverse squares, is 50 cm⁻¹.", "Optical vibrations at Γ, without the longitudinal shift, run from 35 to 1350 cm⁻¹, and number 177. The lowest one's kinetic energy is 92% Bi, and the highest one's 74% B and 26% O. With the field that a long polar wave brings, the highest frequency in any direction is 1353 cm⁻¹."]}, "run_times": {"this_calculation": ["Our DFT code, r²SCANh DFPT Γ-point phonons with their ground state (60 atoms, 8 k-points): 5.3 h on 32 vCPUs (AMD EPYC).", "Our DFT code, r²SCAN DFPT Γ-point phonons with their ground state, 2 runs (60 atoms): 3.4 min (8 k-points) and 6.3 min (12 k-points) on 16 vCPUs.", "Our DFT code, r²SCANh single point (60 atoms, 4 k-points): 47 s on 16 vCPUs (AMD EPYC).", "Our DFT code, r²SCANh DFPT permittivity and Born charges with their ground state (60 atoms, 4 k-points): 8.7 min on 32 vCPUs (AMD EPYC).", "Our DFT code, r²SCAN DFPT permittivity and Born charges with their ground state (60 atoms, 4 k-points): 3.7 min on 16 vCPUs (Intel Xeon).", "Our DFT code, r²SCAN DFPT permittivity and Born charges with their ground state (60 atoms, 12 k-points, further k-points of its own for the field's response): 64 s on 16 vCPUs (Intel Xeon).", "Together these used 179 vCPU-hours."]}}